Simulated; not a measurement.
{"formula": "Li2TiV2O6", "space_group": "P-1", "property": "effective masses", "method": {"name": "r²SCAN+U without spin–orbit coupling or phonons, as the bare bands' conductivity masses, averaged over each edge's carriers at 300 K", "program": "The DFT code and BoltzTraP2 26.3.1"}, "notes": ["A carrier's mass is the harmonic mean over directions.", "The distance to the next band is the least at one k-point, among the states within 0.1 eV of the edge.", "The moments are held in their order, which a real crystal may have lost at 300 K. Another order, even of nearly the same energy, can halve or double a heavy mass.", "These masses can depend strongly on the U, and with the same U two codes differed by a quarter in one of our tests. Real carriers in such a crystal may hop as small polarons, which are left out.", "The remaining notes are on the crystal's structure and ground state.", "The crystal's structure is within 0.1 Å of space group C2/m.", "In our tests on oxides, the gap in r²SCAN with a U missed measured ones by 0.5 eV on average, and was about as often too wide as too narrow.", "r²SCAN+U can choose the wrong magnetic order, or give one to a crystal that really has none.", "With a U, an order of the d orbitals can distort a crystal far more than it really does."], "caution": "Some of these results are doubtful; see the notes after them.", "values": {"electron_mass_mₑ": 3.0, "electron_masses_by_direction_mₑ": {"at 3° from a": 1.8, "at 17° from the normal to the ac plane": 3.9, "at 19° from c": 4.7}, "electron_density_of_states_mass_mₑ": 2.8, "effective_density_of_conduction_states_at_300_K_per_cm3": 1.1e+20, "distance_to_the_next_conduction_band_of_its_spin_eV": 0.17, "hole_mass_mₑ": 6.3, "hole_masses_by_direction_mₑ": {"at 12° from a": 2.9, "at 7° from [111]": 9.3, "at 8° from [1−11]": 50}, "hole_density_of_states_mass_mₑ": 8.3, "effective_density_of_valence_states_at_300_K_per_cm3": 6e+20, "distance_to_the_next_valence_band_of_its_spin_eV": 0.01}, "structure": {"cell": {"a": 2.955, "b": 5.967, "c": 6.512, "alpha": 102.8, "beta": 103.03, "gamma": 90.49}, "sites": [["Li", "2i", 0.3358, 0.1748, 0.6664], ["Ti", "1a", 0, 0, 0], ["V", "2i", 0.3315, 0.6494, 0.6762], ["O", "2i", 0.1642, 0.1024, 0.3161], ["O", "2i", 0.1766, 0.5852, 0.3566], ["O", "2i", 0.4976, 0.7833, 0.999]], "relaxed_in": "r²SCAN+U (U = 1.4 eV on Ti and 1 eV on V)", "starting_structure": "a calculated one from the Materials Project"}, "ground_state": {"method": "r²SCAN+U", "program": "dft", "energy_above_hull_meV_per_atom": 43, "magnetic_order": "antiferromagnetic"}, "notes_on_the_results": {"notes": ["The gap of these bands, 1.28 eV, is well under HSE06's, 2.51, but HSE06 can overstate the gaps of such compounds, so either may be the nearer.", "The magnetic cell is twice as large as the crystal's primitive cell. That folds the bands, so the next band can be the same one, brought from another wavevector.", "The remaining notes are on the crystal's structure and ground state.", "The crystal's relaxation began in space group C2/m with 11 atoms in the primitive cell, and didn't keep that symmetry.", "Learned potentials relaxed some other structures of this formula and put them higher, and DFT didn't calculate them, so one may still be lower."], "on_the_method": {"known_error": "We have no test on magnets or on bands as narrow as its holes', whose masses depend strongly on the functional and the U, and whose real carriers often hop as small polarons."}}, "run_times": {"this_property": ["r²SCAN+U single point with band energies, 5 runs (22 atoms, 180 k-points, spin-polarised): from 40 s (bands at 20 k-points) to 74 s (bands at 320 k-points) on 16 vCPUs (Intel Xeon), summing to 5.2 min.", "BoltzTraP2, band interpolation and Boltzmann transport (22 atoms, 14 bands, 412 irreducible k-points): 15 s on 4 vCPUs (AMD EPYC).", "Together these used 85 vCPU-minutes."]}}